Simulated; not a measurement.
{"formula": "C2H2BrN3Zn", "space_group": "P2_1/c", "property": "Seebeck coefficient against doping and temperature", "of": {"carriers": "electrons"}, "method": {"name": "Boltzmann equation at a constant relaxation time, on HSE06's bands with spin–orbit coupling, as our own script fitted them to its levels and r²SCAN's", "program": "The DFT code and BoltzTraP2 26.3.1", "known_error": "In our only tests with gaps over 1 eV in r²SCAN, on three oxides and TiCoSb, whose gaps reach 2.2 eV, it fell short of all 14 measured coefficients, typically by a third. Our checks add no k-points between the lines that a note describes, so a value can occasionally be off by several times what they show, above all where many bands cross near an edge, as in a supercell."}, "notes": ["Each mass is that of one parabolic band with as many electrons and the same conductivity or Seebeck coefficient.", "The values without an axis are for grains of all orientations side by side. In so low a symmetry the axes are the conductivity's principal ones, which are found anew at each doping and temperature.", "While one sign of carrier conducts, the coefficient depends on how the relaxation time changes with energy, and not on its length. The second set of values has scattering in proportion to the density of states, which in doped crystals missed measurements by more, nearly always falling short, and sometimes had the wrong sign.", "The highest power factor is sought among the dopings of 10¹⁷ to 10²¹ per cm³ that give the coefficient the carriers' own sign, and leave the Fermi level within 0.5 eV of the gap.", "Doping only moves the Fermi level in the static crystal's bands, which is crude at 10²¹ per cm³. Phonon drag and polarons are left out, and whether the crystal can be so doped or so heated isn't calculated.", "The remaining notes are on the crystal's structure and ground state.", "The gap in r²SCAN+rVV10 is typically 20 to 30% too narrow, by our tests."], "values": {"net_doping_per_cm3": [1e+18, 1e+19, 1e+20, 1e+21], "seebeck_coefficient_microvolt_per_K": {"300 K": [-675, -477, -282, -107], "600 K": [-743, -545, -347, -150], "900 K": [-772, -574, -375, -176]}, "seebeck_coefficient_with_scattering_by_density_of_states_microvolt_per_K": {"300 K": [-611, -413, -220, -62], "600 K": [-707, -509, -312, -129], "900 K": [-756, -558, -360, -169]}, "seebeck_coefficient_by_axis_microvolt_per_K": {"best conducting": {"300 K": [-682, -484, -288, -102], "600 K": [-735, -537, -338, -136], "900 K": [-763, -564, -366, -165]}, "second": {"300 K": [null, null, null, -124], "600 K": [-761, -563, -365, -173], "900 K": [-787, -588, -390, -190]}, "third": {"300 K": [-657, -458, -263, -84], "600 K": [-723, -524, -326, -130], "900 K": [-760, -561, -363, -166]}}, "conductivity_over_relaxation_time_1e18_per_ohm_m_s": {"300 K": [0.0089, 0.089, 0.87, 6.9], "600 K": [0.0059, 0.058, 0.57, 4.9], "900 K": [0.0043, 0.043, 0.43, 3.7]}, "conductivity_over_relaxation_time_by_axis_1e18_per_ohm_m_s": {"best conducting": {"300 K": [0.013, 0.13, 1.3, 11], "600 K": [0.0086, 0.086, 0.85, 7.1], "900 K": [0.0061, 0.061, 0.6, 5.2]}, "second": {"300 K": [null, null, null, 6.9], "600 K": [0.0065, 0.065, 0.64, 5.8], "900 K": [0.0052, 0.052, 0.52, 4.7]}, "third": {"300 K": [0.0043, 0.043, 0.41, 2.9], "600 K": [0.0024, 0.024, 0.23, 1.8], "900 K": [0.0016, 0.016, 0.16, 1.4]}}, "fermi_level_above_the_conduction_band_bottom_eV": {"300 K": [-0.14, -0.08, -0.02, 0.06], "600 K": [-0.35, -0.23, -0.11, 0.03], "900 K": [-0.57, -0.39, -0.21, -0.02]}, "conductivity_mass_in_electron_masses": {"300 K": [3.2, 3.2, 3.3, 4.1], "600 K": [4.8, 4.8, 4.9, 5.8], "900 K": [6.5, 6.5, 6.6, 7.5]}, "seebeck_mass_in_electron_masses": {"300 K": [4.1, 4.1, 4.1, 3.9], "600 K": [3.5, 3.5, 3.4, 3.0], "900 K": [2.9, 2.9, 2.9, 2.6]}, "highest_power_factor_over_relaxation_time_1e10_W_per_m_K2_s": {"300 K": 9.5, "600 K": 12, "900 K": 12}, "doping_at_that_power_factor_per_cm3": {"300 K": 4e+20, "600 K": 6e+20, "900 K": 8e+20}, "seebeck_coefficient_at_that_power_factor_microvolt_per_K": {"300 K": -168, "600 K": -192, "900 K": -196}, "gap_of_these_bands_eV": 5.74}, "structure": {"cell": {"a": 6.256, "b": 9.613, "c": 9.727, "beta": 115.69}, "sites": [["Zn", "4e", 0.2287, 0.0739, 0.1806], ["C", "4e", 0.0402, 0.6793, 0.7732], ["C", "4e", 0.2364, 0.2506, 0.4336], ["N", "4e", 0.0419, 0.5974, 0.6647], ["N", "4e", 0.1309, 0.2239, 0.2834], ["N", "4e", 0.137, 0.1428, 0.9691], ["H", "4e", 0.1589, 0.6667, 0.8928], ["H", "4e", 0.3814, 0.1912, 0.5164], ["Br", "4e", 0.3588, 0.5495, 0.181]], "relaxed_in": "r²SCAN+rVV10", "starting_structure": "a measured one from the Crystallography Open Database"}, "ground_state": {"method": "r²SCAN+rVV10", "program": "dft", "energy_above_hull_meV_per_atom": 115, "magnetic_order": "none"}, "notes_on_the_results": {"notes": ["The bands are r²SCAN's, corrected by a fit to HSE06's own levels at 36 k-points. Near the edges the fit misses a point that is left out of it by about 2 meV, on average.", "The bands have a gap of 5.74 eV, against a gap of 4.78 eV in r²SCAN with spin–orbit coupling.", "Within 0.3 eV of their bottom, the conduction bands have minima at the zone-boundary point k = (0, 0.5, 0) (one valley, shared by 2 bands) and at the zone-boundary point k = (0, 0.5, 0.5) (one valley, shared by 2 bands, 0.26 eV higher). Here k is in the reciprocal axes of the conventional cell. Valleys with a barrier of under 15 meV between them count as one. Where two bands cross, the interpolation can make the crossing look like a valley.", "The sums count the calculated bands' states within 1.2 eV of the band edges, with BoltzTraP2's limit on the Fermi function's argument (fd._FD_XMAX) set to 60. For the second set, our script finds the mean squared velocity at each energy in bins of 0.005 meV, on up to eight randomly shifted k-meshes.", "BoltzTraP2 interpolated the bands from 403 k-points that symmetry leaves distinct, and misses further points near the edges by about 3 meV. The crystal's lattice planes lie up to 9.6 Å apart, so each k-point near a band edge was put on a line of 12 across the zone, at right angles to those planes. As a check, the sums were repeated with lines of half as many, and with a Fourier series that is smoother from one line to the next, each time with other random shifts. That changes the given tables of Seebeck coefficients and conductivities by 4% or less, with a coefficient's size taken as at least 86 μV/K and at most 500. Any that it changes by over 5%, or doesn't give, is null, as is an axis's coefficient wherever its conductivity is. So is any mass or power factor that rests on one, or itself changes by over 10%, or whose best doping isn't settled."]}, "run_times": {"this_property": ["r²SCAN single point (36 atoms, 20 k-points): 20 s on 4 vCPUs (AMD EPYC).", "r²SCAN single point (36 atoms, 72 k-points): 12 s on 16 vCPUs (AMD EPYC).", "r²SCAN single point with band energies, 3 runs (36 atoms, 20 k-points): from 9 s (bands at 21 k-points) to 20 s (bands at 72 k-points) on 16 vCPUs (AMD EPYC), summing to 40 s.", "r²SCAN+SOC single point with band energies, 6 runs (36 atoms, 20 k-points): from 20 s (bands at 6 k-points) to 1.8 min (bands at 43 k-points) on 16 vCPUs, summing to 5.4 min.", "Gaussian-process model of a hybrid's correction to the bands, 3 runs: 1 to 2 s each on 4 vCPUs (AMD EPYC), summing to 4 s.", "HSE06+SOC single point with band energies, 4 runs (36 atoms, 12 k-points, light settings): from 57 s to 2.3 min (both of those: bands at 9 k-points) on 32 vCPUs, summing to 5.9 min.", "r²SCAN+SOC single point with band energies, 4 runs (36 atoms, 20 k-points): from 76 s (bands at 78 k-points) to 3.4 min (bands at 77 k-points) on 16 vCPUs (Intel Xeon), summing to 8.2 min.", "BoltzTraP2, band interpolation and Boltzmann transport, 3 runs (36 atoms, 22 bands): from 14 s to 20 s (both of those: 403 irreducible k-points) on 4 vCPUs (AMD EPYC), summing to 51 s.", "BoltzTraP2, band interpolation and search for valleys (36 atoms, 22 bands, 100 irreducible k-points): 3 s on 4 vCPUs (AMD EPYC).", "Together these used 7.1 vCPU-hours."]}}